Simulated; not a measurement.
{"formula": "K2Pb2US6", "space_group": "C2/m", "property": "refractive index and optical absorption", "method": {"name": "r²SCAN+rVV10 by independent particles, moved to HSE06's gap, without excitons, local fields, phonons or spin–orbit coupling", "program": "dft", "known_error": "In our tests on 54 crystals with direct gaps over 1.2 eV, it missed the refractive index measured below the gap by 3% on average, while Abbe numbers were about a quarter too high, and absorption near the edge was often only half the measured."}, "notes": ["The onsets share the error of HSE06's gap. In our three tests on gaps that end in an empty f level, HSE06 without spin–orbit coupling lay 0 to 1.1 eV above the measured optical gap.", "Coordinates of k are in the reciprocal axes of the conventional cell.", "The remaining notes are on the crystal's structure and ground state.", "Without spin–orbit coupling, the gap in r²SCAN+rVV10 of a compound of Pb, Bi or Po can be far wider than the real one, as it is in PbTe and Bi₂Te₃.", "With spin–orbit coupling a gap in r²SCAN+rVV10 is usually too narrow, so it needn't be nearer the real one than the gap without."], "caution": "Some of these results are doubtful; see the notes after them.", "structure": {"cell": {"a": 7.282, "b": 12.221, "c": 7.621, "beta": 109.34}, "sites": [["K", "4g", 0, 0.1799, 0], ["Pb", "4h", 0, 0.3331, 0.5], ["U", "2c", 0, 0, 0.5], ["S", "4i", 0.2142, 0, 0.2955], ["S", "8j", 0.2194, 0.1495, 0.7044]], "relaxed_in": "r²SCAN+rVV10", "starting_structure": "a calculated one from the Alexandria database"}, "values": {"refractive_index_at_long_wavelengths": 2.45, "electronic_permittivity": 6.02, "refractive_index_at_589_nm": 2.72, "refractive_index_at_589_nm_by_polarisation": {"perpendicular to the ab plane": 2.35, "along a": 2.89, "along b": 2.9}, "birefringence_at_long_wavelengths": 0.349, "birefringence_at_589_nm": 0.555, "abbe_number": null, "onset_of_direct_absorption_at_1_per_μm_eV": 2.55, "onset_above_band_gap_eV": 0.56, "onset_of_direct_absorption_at_10_per_μm_eV": 2.71, "direct_absorption_at_589_nm_per_μm": 0.023, "efficiency_of_an_ideal_solar_cell_0.5_μm_thick_by_direct_absorption_percent": 9.7}, "ground_state": {"method": "r²SCAN+rVV10", "program": "dft", "energy_above_hull_meV_per_atom": 39, "magnetic_order": "none"}, "notes_on_the_results": {"notes": ["Every transition is moved up by 0.98 eV, which makes the least direct gap 2.03 eV, as in HSE06. The band gap in HSE06 is 1.99 eV, and without phonons nothing is absorbed between the two.", "The transition across r²SCAN+rVV10's least direct gap, at the zone-boundary point k = (0.5, 0.5, 0), is forbidden or nearly so: its Kane energy 2|p|²/m is under 0.01 eV. The first transition at that point whose mean Kane energy is 1 eV or more lies 2.91 eV higher.", "Direct absorption that is under 1 per μm, but can still matter in a thick piece, begins at the least direct gap of 2.03 eV.", "Some polarisation reaches 1 per μm at 2.54 eV, and at 2.74 eV all of them do, a spread of 0.20 eV. The first polarisation lies at 3° from a and the last perpendicular to the ab plane, 85° apart.", "Up to 9 eV, the mean ε₂, smoothed by 0.1 eV, has peaks of 5.9 at 3.3 eV, 15 at 5.5 eV and 7.7 at 6.8 eV.", "Light of 589 nm lies above the direct gap, so the index there is the real part of a complex one, which we haven't tested and which can change fast with the wavelength. The mean index rises by 0.4501 from 656 to 486 nm, for an Abbe number of 3.8, which doesn't count, since the crystal absorbs at or near those wavelengths.", "Sunlight (AM1.5G) offers 14.8 mA/cm² above the band gap of 1.99 eV, of which a film 500 nm thick on a mirror, with no reflection at its front, absorbs 6.3. With only the radiative loss of a perfect absorber with that gap, a film's efficiency would be 9.7%.", "With an empty 5f shell, the real absorption can begin far under HSE06's gap. UO₃'s begins about 1 eV under it (Wei et al., Chem. Sci. 16, 6744, 2025), and uranyl salts absorb from 2.5 eV (Skrodzki et al., Sci. Rep. 8, 11629, 2018), though our HSE06 gives UO₂F₂ a gap of 5.0 eV. If p, d or f levels of Pb and uranium form a band edge, spin–orbit coupling mixes them, which can brighten a weak or forbidden transition, though not one that parity forbids, and can shrink the spread between polarisations. r²SCAN+rVV10 misplaces the f levels of uranium, so the transitions from or to them are unreliable.", "Spin–orbit coupling, which is left out, narrows the least direct gap by 0.26 eV, and may move the onsets by as much. The absorption at 589 nm could then be much stronger."]}, "run_times": {"this_property": ["HSE06 single point with band energies (11 atoms, 63 k-points, bands at 5 k-points): 3.9 min on 16 vCPUs (AMD EPYC).", "r²SCAN+rVV10 single point with independent-particle optics (11 atoms, 63 k-points, 117 bands, k·p interpolation between the k-points): 87 s on 4 vCPUs (Intel Xeon).", "r²SCAN+rVV10 single point with independent-particle optics (11 atoms, 63 k-points, 1 k-point for the optics, 30 empty bands): 67 s on 4 vCPUs (Intel Xeon).", "Together these used 73 vCPU-minutes."]}}